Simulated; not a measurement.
{"what": "The passage of one Na atom through monolayer 1H-WS₂ with two neighbouring empty S columns.", "series": ["Metals through monolayer 1H-WS₂ with two neighbouring empty S columns (the metal changes)", "Na through openings in monolayer 1H-WS₂ (the opening changes)"], "method": "Plane-wave PAW DFT in our DFT code, with a smooth cutoff about 330 eV, Gaussian smearing of 0.01 eV, a dipole correction and a search for lower electronic states at each minimum and top. Structures, and every value that names no other method, are from r²SCAN+rVV10 on Γ alone, at its own lattice constant. The values of HSE06+rVV10, rev-vdW-DF2, RPBE are single points at those structures, and not their own minima or saddles. HSE06's rVV10 has our DFT code's own fitted damping. RPBE has no dispersion. Each value under energies includes the change that r²SCAN+rVV10 gave on a Γ-centred 3×3 k-mesh. The periodic cell is neutral, with one guest, and the sheet free-standing, with no substrate, metal film or field. Energies are static, with no zero-point or thermal terms, and with collinear spin and no spin–orbit coupling.", "search": "The learned potential PET-MAD-S 1.6 proposed the structures: it dropped the atom on up to ten spots of each face (or of one, where they're alike) and put it at 16 random places in the sheet, all within 3.0 Å of the defect's middle, and relaxed 14 ways through, of which 1 had its minima relaxed in DFT. The minima and tops given here were then relaxed in r²SCAN+rVV10, with every atom free and the cell fixed, the tops by a climbing elastic band. The atom was also dropped into the widest channel in r²SCAN+rVV10 itself. The path is the lowest over all those hops, which may be joined through copies by symmetry. Hops that looked far lower than the highest weren't climbed. No path was tried on which the atom stays behind in place of one of the sheet's, so a lower route may exist.", "lab_check": "The barriers are unchecked, as we found no measured one for a metal's passage through a known opening. Against related measurements, mostly on supported sheets or bulk crystals, r²SCAN+rVV10 missed two of our marks. Taking a top under the free atom's energy plus 0.3 eV as passable, it gave 4 of 5 reported outcomes (3 of them inferred with DFT's help), but not the only one that was blocked, Au at bilayer silica. For K on graphene it gave a binding 46% (0.46 eV) stronger, and a height just over 7% lower, than those on graphite, against marks of 25% and 7%. It met our marks on 6 bond lengths in graphene's holes (1.2% off on average; 4 are EXAFS fits of N-doped carbon powders) and on adatoms' sites and magnetism (5 of 6 right, but not Co's site).", "known_errors": "The search can miss a lower path or minimum. A second one, with other random starts and twice the effort, moved 5 of 58 random cases' barriers by over 0.1 eV: one down by 0.4 eV (53%), and four up by 8 to 14%. Another learned potential led DFT to a barrier over 0.1 eV lower in 2 of 27 (by 4 to 5%), and to such a deeper minimum in 1 of 28 (by 7% of its binding). Cells about twice as large moved 10 barriers by 0.05 eV on average (1.5% of their mean, but 45% of the smallest), and their binding energies by up to 7%, though the cases that depend most on the k-mesh weren't among them. In 4 cases VASP, on the same structures, differed by up to 0.02 eV in the barrier (at most 8%) and up to 0.13 eV in the binding energy (29% of that one).", "definitions": "A minimum counts if the guest has pulled none of the sheet's atoms from its place and lies within 3.8 Å of the defect's axis, or else only where no other was found. A landing is the lowest such one that an atom dropped from that side relaxed into, which can lie within the sheet, or at which the proposed paths stopped at over 2.1 Å from the middle on that side, if the way from there has the same top. A barrier is the path's top over that landing, so it leaves out the energy to get away again afterwards. The binding energy is the free atom's and the empty sheet's, less that of the deepest minimum that counts, which needn't lie on the path. A height is over the sheet's middle plane, as that lies about the atom. The solid metal is bcc Na.", "empty_sheet": {"cell": "W27S50", "unstrained_lattice_constant_A": 3.17, "faces_are_alike": true, "widest_straight_channel_radius_to_the_nuclei_A": 1.65, "cell_moment_muB": {"r²SCAN+rVV10": 0.0, "HSE06+rVV10": 0.0, "rev-vdW-DF2": 0.0, "RPBE": 0.0}, "highest_filled_and_lowest_empty_level_from_the_upper_vacuum_eV": {"r²SCAN+rVV10": [-5.85, -5.03], "HSE06+rVV10": [-6.12, -4.89]}, "about": "This is the lowest form that was found from starts near the plain cut. One whose atoms have hopped to other sites could be lower.", "largest_move_as_the_opening_relaxed_A": 0.28}, "free_atom_moment_muB": {"r²SCAN+rVV10": 1.0, "HSE06+rVV10": 1.0, "rev-vdW-DF2": 1.0, "RPBE": 1.0}, "energies": {"barrier_from_above_eV": {"r²SCAN+rVV10": 4.7, "HSE06+rVV10": 4.71, "rev-vdW-DF2": 4.92, "RPBE": 5.12}, "binding_energy_eV": {"r²SCAN+rVV10": 2.56, "HSE06+rVV10": 2.61, "rev-vdW-DF2": 2.25, "RPBE": 2.0}, "top_over_the_free_atom_eV": {"r²SCAN+rVV10": 2.14, "HSE06+rVV10": 2.1, "rev-vdW-DF2": 2.67, "RPBE": 3.12}, "deepest_minimum_over_the_solid_metal_eV": {"r²SCAN+rVV10": -1.42}, "top_over_the_solid_metal_eV": {"r²SCAN+rVV10": 3.28}, "deepest_minimum_over_an_adatom_on_the_perfect_sheet_eV": {"r²SCAN+rVV10": -1.51, "HSE06+rVV10": -1.65, "rev-vdW-DF2": -1.49, "RPBE": -1.59}, "top_over_an_adatom_on_the_perfect_sheet_eV": {"r²SCAN+rVV10": 3.19, "HSE06+rVV10": 3.06, "rev-vdW-DF2": 3.42, "RPBE": 3.53}}, "agreement": {"barrier_from_above": "The 4 functionals span 0.42 eV (9% of r²SCAN+rVV10's value), and agree on the sign.", "binding_energy": "The 4 functionals span 0.61 eV (24% of r²SCAN+rVV10's value), and agree on the sign.", "top_over_the_free_atom": "The 4 functionals span 1.02 eV (48% of r²SCAN+rVV10's value), and agree on the sign."}, "rates": {"about": "log₁₀ of the passages a second of an atom at the upper landing, by Arrhenius's law with an assumed, and not calculated, attempt frequency of 10¹³ per second. It leaves out getting away on the far side, and the atom's leaving by easier ways.", "at_100_C": {"r²SCAN+rVV10": -50.5, "HSE06+rVV10": -50.6, "rev-vdW-DF2": -53.4, "RPBE": -56.2, "spread_in_decades": 5.7}, "at_400_C": {"r²SCAN+rVV10": -22.2, "HSE06+rVV10": -22.3, "rev-vdW-DF2": -23.8, "RPBE": -25.3, "spread_in_decades": 3.1}}, "landing_from_above": {"height_A": 2.86, "nearest_neighbours_A": {"S": [3.16, 3.19, 3.22], "W": [3.25, 3.26]}, "guest_hirshfeld_moment_muB": 0.0, "guest_bader_charge_e": 0.89, "largest_move_of_a_sheet_atom_A": 0.09, "cell_moment_muB": {"r²SCAN+rVV10": 1.0, "HSE06+rVV10": 1.0, "rev-vdW-DF2": 1.0, "RPBE": 1.0}, "highest_filled_and_lowest_empty_level_from_the_upper_vacuum_eV": {"r²SCAN+rVV10": [-4.82, -4.35], "HSE06+rVV10": [-5.13, -4.2]}}, "top_of_the_path": {"height_A": -0.0, "nearest_neighbours_A": {"W": [2.36, 2.5, 2.68, 3.23], "S": [2.71, 2.71]}, "guest_hirshfeld_moment_muB": 0.04, "guest_bader_charge_e": 0.76, "sheet_bonds_opened": ["S–W from 2.51 to 4.78 Å", "S–W from 2.51 to 4.78 Å"], "sheet_bonds_made": ["S–W from 3.65 to 2.39 Å", "S–W from 3.65 to 2.39 Å"], "largest_move_of_a_sheet_atom_A": 1.71, "cell_moment_muB": {"r²SCAN+rVV10": 1.0, "HSE06+rVV10": 1.0, "rev-vdW-DF2": 1.0, "RPBE": 1.0}, "highest_filled_and_lowest_empty_level_from_the_upper_vacuum_eV": {"r²SCAN+rVV10": [-5.64, -5.04], "HSE06+rVV10": [-5.87, -4.82]}, "energy_of_bending_the_sheet_alone_eV": 2.4}, "path": {"about": "From above to below, in r²SCAN+rVV10, without the finer mesh. Energies count from the landing from above, and the images' include the smearing's entropy.", "steps": [{"minimum_eV": 0.0, "height_A": 2.86, "nearest_neighbours_A": {"S": [3.16, 3.19, 3.22], "W": [3.25, 3.26]}}, {"hop": "not climbed, as it looked far lower than the highest"}, {"minimum_eV": 0.19, "height_A": 3.56, "nearest_neighbours_A": {"S": [2.75, 2.76, 2.76], "W": [3.56]}}, {"hop": "not climbed, as it looked far lower than the highest"}, {"minimum_eV": 1.04, "height_A": 3.59, "nearest_neighbours_A": {"S": [2.76, 2.77, 2.77]}}, {"hop": "not climbed, as it looked far lower than the highest"}, {"minimum_eV": 0.99, "height_A": 2.85, "nearest_neighbours_A": {"S": [2.74, 2.85], "W": [3.21]}}, {"hop": "climbed", "top_eV": 4.63, "images_height_A": [2.85, 2.28, 1.61, 0.72, -0.0, -0.72, -1.6, -2.28, -2.85], "images_eV": [0.99, 1.28, 2.24, 3.96, 4.63, 3.97, 2.25, 1.29, 0.99], "images_cell_moment_muB": [1.0, 1.0, 1.0, 1.0, 1.0, 1.0, 1.0, 1.0, 1.0]}, {"minimum_eV": 0.99, "height_A": -2.85, "nearest_neighbours_A": {"S": [2.74, 2.85], "W": [3.21]}}, {"hop": "not climbed, as it looked far lower than the highest"}, {"minimum_eV": 1.04, "height_A": -3.59, "nearest_neighbours_A": {"S": [2.76, 2.77, 2.77]}}, {"hop": "not climbed, as it looked far lower than the highest"}, {"minimum_eV": 0.19, "height_A": -3.56, "nearest_neighbours_A": {"S": [2.75, 2.76, 2.76], "W": [3.56]}}, {"hop": "not climbed, as it looked far lower than the highest"}, {"minimum_eV": 0.0, "height_A": -2.86, "nearest_neighbours_A": {"S": [3.16, 3.19, 3.22], "W": [3.25, 3.26]}}], "crosses_this_far_from_the_axis_A": 3.0}, "structures": {"about": "Cartesian positions in Å, from r²SCAN+rVV10, of the guest and of 24 of the sheet's atoms about its way.", "cell": [[14.265, 8.236, 0.0], [-14.265, 8.236, 0.0], [0.0, 0.0, 17.0]], "empty": ["W 3.91 -3.17 0.00", "W 2.15 -0.56 0.00", "S 3.81 -1.35 1.55", "S 3.81 -1.35 -1.55", "W 5.47 -0.45 0.00", "W -0.69 -0.40 0.00", "W -2.21 2.18 0.00", "S -2.34 4.01 1.55", "S -2.34 4.01 -1.55", "W 0.59 2.14 0.00", "S 2.17 1.25 1.56", "S 2.17 1.25 -1.56", "W -0.79 4.97 0.00", "S 0.74 3.97 1.55", "S 0.74 3.97 -1.55", "W 3.87 2.24 0.00", "S 5.49 1.37 1.55", "S 5.49 1.37 -1.55", "W 2.35 4.97 0.00", "S 3.93 4.07 1.55", "S 3.93 4.07 -1.55", "W 0.79 -3.00 0.00", "S -2.14 -1.23 1.59", "S -2.14 -1.23 -1.59"], "landing_from_above": ["Na -0.76 1.54 2.85", "W 3.91 -3.16 0.00", "W 2.15 -0.52 0.00", "S 3.81 -1.34 1.55", "S 3.82 -1.34 -1.55", "W 5.48 -0.45 0.01", "W -0.71 -0.48 -0.02", "W -2.17 2.16 -0.02", "S -2.32 4.00 1.54", "S -2.32 4.01 -1.56", "W 0.62 2.17 -0.02", "S 2.18 1.27 1.56", "S 2.20 1.27 -1.56", "W -0.78 4.99 -0.01", "S 0.75 4.00 1.55", "S 0.76 4.00 -1.56", "W 3.88 2.25 0.01", "S 5.49 1.37 1.56", "S 5.49 1.37 -1.55", "W 2.36 4.99 0.00", "S 3.94 4.08 1.56", "S 3.94 4.08 -1.55", "W 0.75 -2.97 -0.01", "S -2.18 -1.27 1.59", "S -2.19 -1.28 -1.60"], "top_of_the_path": ["Na 2.42 1.71 0.00", "W 3.93 -3.15 0.00", "W 1.96 -0.93 0.00", "S 3.76 -1.27 1.56", "S 3.75 -1.27 -1.56", "W 5.47 -0.33 0.00", "W -0.58 -0.79 0.00", "W -2.38 2.49 0.00", "S -2.38 4.21 1.60", "S -2.38 4.21 -1.60", "W -0.03 2.17 0.00", "S 0.66 0.45 1.62", "S 0.66 0.45 -1.62", "W -0.77 5.02 0.00", "S 0.77 3.88 1.52", "S 0.77 3.88 -1.52", "W 4.59 2.62 0.00", "S 5.73 1.40 1.65", "S 5.73 1.40 -1.66", "W 2.46 4.94 0.00", "S 4.08 4.26 1.63", "S 4.08 4.26 -1.63", "W 0.83 -3.24 0.00", "S -2.25 -1.35 1.60", "S -2.25 -1.35 -1.59"]}, "run_times": ["relaxation with r²SCAN+rVV10 in our DFT code (3 atoms): 5 s on 8 vCPUs (AMD EPYC).", "starting structures, relaxed by the learned potential PET-MAD-S 1.6 (77 atoms): 58 s on 4 vCPUs (AMD EPYC).", "r²SCAN+rVV10 relaxations in our DFT code, with searches for lower electronic states, 28 runs (77 to 78 atoms): 67 to 308 s each on 16 vCPUs (AMD EPYC, Intel Xeon, Intel Xeon 6975P-C, Intel Xeon Platinum 8488C).", "a search for resting places and paths, by the learned potential PET-MAD-S 1.6 (78 atoms): 1,863 s on 8 vCPUs (Intel Xeon).", "r²SCAN+rVV10 climbing elastic band in our DFT code, with a search for lower electronic states at its top (78 atoms): 426 s on 16 vCPUs (AMD EPYC).", "single points in our DFT code, with searches for lower electronic states, by r²SCAN+rVV10, rev-vdW-DF2, RPBE, 4 runs (1 to 78 atoms): 23 to 790 s each on 16 vCPUs (AMD EPYC, AMD EPYC 9755, Intel Xeon).", "HSE06+rVV10 single point in our DFT code, started from r²SCAN+rVV10's, with searches for lower electronic states, 2 runs (78 atoms): 298 to 521 s each on 16 vCPUs (AMD EPYC, Intel Xeon).", "single points in our DFT code, with searches for lower electronic states, by r²SCAN+rVV10 (77 atoms): 148 s on 16 vCPUs (AMD EPYC 9755).", "HSE06+rVV10 single point in our DFT code, started from r²SCAN+rVV10's, with searches for lower electronic states, 2 runs (1 to 77 atoms): 13 to 27 s each on one H200.", "r²SCAN+rVV10 relaxation of the solid metal in our DFT code (1 atoms): 6 s on 8 vCPUs (AMD EPYC)."]}